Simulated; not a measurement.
{"formula": "BaTe2F10", "space_group": "C2/c", "property": "point defect", "of": {"defect": "Nb on Te's site"}, "method": {"name": "r²SCAN+rVV10 supercell at one k-point, searched from several starting structures in PBEsol, corrected for its size, and set against HSE06's band edges", "program": "VASP 6.6.1, with our DFT code for the band edges and the permittivity, and pydefect 0.10.1 for the correction"}, "notes": ["Charges from +1 to −3 were calculated, in a supercell of 78 atoms whose images lie 10.0 Å apart. There, at one mean-value k-point, away from Γ, VASP relaxed 20 defect structures with PBEsol, and then, with r²SCAN+rVV10, the best at each charge that the defect held. A relaxation stops, often at its first step in the second functional, once it is predicted to gain under 4 meV more in the first or 8 meV in the second, and that gain is counted. One that runs out of steps may have up to 50 meV left. The size correction (after Kumagai and Oba) uses a static permittivity of 6.4 to 10.0 by axis.", "Each charge's spin was chosen at a k-point that splits degenerate levels, and in PBEsol unless another came close there, so a higher one may be the true one. Only the nearest neighbours are listed, so longer bonds may be left out.", "The remaining notes are on the crystal's structure and ground state.", "The gap of a halide in r²SCAN+rVV10 is typically 25 to 35% too narrow, by our tests."], "caution": "Some of these results are doubtful; see the notes after them.", "structure": {"cell": {"a": 17.112, "b": 4.816, "c": 9.992, "beta": 111.54}, "sites": [["Ba", "4e", 0, 0.04, 0.25], ["Te", "8f", 0.1606, 0.452, 0.5642], ["F", "8f", 0.061, 0.2538, 0.555], ["F", "8f", 0.0737, 0.4389, 0.8695], ["F", "8f", 0.1094, 0.2747, 0.1522], ["F", "8f", 0.1676, 0.0968, 0.4625], ["F", "8f", 0.2024, 0.2612, 0.7485]], "relaxed_in": "r²SCAN+rVV10", "starting_structure": "a calculated one from the Materials Project"}, "values": {"stable_charges": null, "transition_levels": null}, "ground_state": {"method": "r²SCAN+rVV10", "program": "our DFT code", "energy_above_hull_meV_per_atom": 0, "magnetic_order": "none"}, "notes_on_the_results": {"notes": ["The band edges are HSE06's, by our DFT code, 6.6 eV apart. Aligned by the mean electrostatic potential, HSE06's valence-band top lies 0.64 eV below r²SCAN+rVV10's, and its conduction-band bottom 0.41 eV above r²SCAN+rVV10's, whose gap is 5.51 eV with the supercell's settings. These values leave out spin–orbit coupling, which narrows the ground state's gap by 0.10 eV. Unless it is said below, a deep level stays put while those edges move, so its depth changes by that edge's shift.", "The defect's levels aren't settled, since at a charge of −1 and −3 a run didn't finish or didn't settle.", "The study goes on without counting those runs of the defect, so none of the numbers below is settled. As the Fermi level rises through the gap, the defect's charge goes from +1 to 0, then −1, then −2, then −3. (+1/0) lies 3.86 eV above the valence-band top and 2.70 eV below the conduction-band bottom. (0/−1) lies 4.43 eV above the valence-band top and 2.13 eV below the conduction-band bottom. (−1/−2) lies 4.47 eV above the valence-band top and 2.09 eV below the conduction-band bottom. (−2/−3) lies 4.76 eV above the valence-band top and 1.79 eV below the conduction-band bottom. A missing state could only deepen the donor level.", "At a charge of +1, it has 7 F at 1.91 to 2.23 Å, where Te had 5 F at 1.92 to 2.04 Å, and one F atom has moved 1.0 Å towards the defect's site. At a charge of 0, with one unpaired electron and 68% of the atoms' spin on one Te, it has 6 F at 1.89 to 1.97 Å, where Te had 5 F at 1.92 to 2.04 Å, and one F atom has moved 1.5 Å towards the defect's site. At a charge of −1, it has 6 F at 1.88 to 1.98 Å, where Te had 5 F at 1.92 to 2.04 Å, and one F atom has moved 1.8 Å towards the defect's site. At a charge of −2, with one unpaired electron and 69% of the atoms' spin on one Te, it has 7 F at 1.90 to 2.06 Å, where Te had 5 F at 1.92 to 2.04 Å, and lies 0.3 Å off the site, and 3 F atoms have moved 1.6 to 2.1 Å off their sites. At a charge of −3, it has 7 F at 1.89 to 2.04 Å, where Te had 5 F at 1.92 to 2.04 Å, and lies 0.4 Å off the site, and 2 F atoms have moved 1.8 to 2.1 Å off their sites.", "Formation energy, not settled: 2.15 eV with the Fermi level in mid-gap (−1.13 eV at the valence-band top and −3.27 eV at the conduction-band bottom), under the conditions of growth that favour the defect most, with chemical potentials, counted from the elements at 0 K, of −6.33 eV for Nb and 0.00 eV for Te, in equilibrium with elemental Te, solid TeF₄ from the Materials Project and solid BaNbF₇ (structure by analogy). Where the energy is below zero, the defect would form until it had moved the Fermi level.", "At a charge of 0 the defect can capture a hole from the valence-band top, which frees 3.86 eV. Its luminescence isn't settled, since its levels aren't, so these numbers are only for information. The atoms then move, by 11.8 amu^½ Å in mass-weighted distance, and give 1.86 eV to phonons, so the emission peaks at 2.01 eV. Of that relaxation, 0.37 eV is the correction for the cell's size, mostly for the ions' polarisation beyond it. The motion and its forces are only those within the cell. By the forces that set off that motion, the phonons' mean energy is 41 meV, and so the Huang–Rhys factor is 45. That makes the band 0.65 eV wide at half its height in the cold, and 0.80 eV at 300 K. The two states' parabolas cross 0.54 eV up, which is the classical barrier to capture without light. Any error in HSE06's gap passes into these energies.", "At a charge of −1 and −3 at least one starting structure didn't settle, or rearranged the whole cell, and is left out. Where Nb has a partly filled d or f shell, its levels are less sure, since r²SCAN misplaces such a shell. The spin isn't settled, since with two unpaired electrons the charge of −1 lies only about 0.01 eV higher than with none."], "on_the_method": {"known_error": "Twenty donors' levels were 0.15 eV from measured ones on average, but the seven deeper than 0.1 eV were 0.4 off and the worst 1.4; formation energies were 0.5 eV off for Schottky and Frenkel pairs, nearly all in halides, and a like calculation of neutral oxygen vacancies was 0.8 eV off."}}, "run_times": {"this_property": ["Our DFT code, r²SCAN single point (26 atoms, 30 k-points): 13 s on 4 vCPUs (AMD EPYC).", "Our DFT code, r²SCAN single point (26 atoms, 108 k-points): 18 s on 16 vCPUs (AMD EPYC).", "Our DFT code, r²SCAN single point with band energies, 3 runs (26 atoms, 30 k-points): from 12 s (bands at 33 k-points) to 14 s (bands at 67 k-points) on 16 vCPUs (AMD EPYC), summing to 39 s.", "Our DFT code, HSE06 single point with band energies (26 atoms, 16 k-points, bands at 4 k-points): 2.2 min on 16 vCPUs (AMD EPYC).", "Our DFT code, r²SCAN single point with band energies (26 atoms, 60 k-points, bands at 4 k-points): 23 s on 4 vCPUs (Intel Xeon 6975P-C).", "Our DFT code, r²SCAN DFPT Γ-point phonons, permittivity and Born charges with their ground state (26 atoms, 30 k-points, further k-points of its own for the field's response): 77 s on 16 vCPUs (AMD EPYC).", "pydefect, finite-size charge corrections, 21 runs: 2 to 4 s each on 4 vCPUs, summing to 60 s.", "Its runs, timed or not, include those on the perfect crystal, and any on an element, but not those behind its hull of competing phases."]}}